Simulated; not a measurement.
{"formula": "Ti2SnC", "space_group": "P6_3/mmc", "property": "relaxed structure and ground state", "method": {"name": "B3LYP", "program": "dft", "in_general": "The crystal is relaxed with density functional theory in a plane-wave PAW code, using B3LYP, a hybrid functional that was fitted to molecules, with a fifth of exact exchange, with spin. DFT starts from a learned potential's guess (PET-MAD or PET-OMat) where that lies near the starting structure, and from the starting structure too where the guess goes far. A few collinear magnetic orders are tried wherever a moment survives, and the relaxation keeps the starting symmetry unless such an order lowers it. All this is at 0 K, for perfectly ordered crystals, without zero-point energy, spin–orbit coupling, a Hubbard U or long-range dispersion forces. Here r²SCAN relaxes each crystal first and searches its magnetic orders. B3LYP then relaxes it again on a coarser k-mesh, and its energy is corrected to the usual mesh by the change that r²SCAN shows between the two. In HSE06, where we tested it, that leaves an error of about 2 meV per atom in an insulator, and up to 20 in a metal. Where both functionals give a crystal no moments and a gap of over 0.15 eV, and r²SCAN shows that the coarser mesh displaces its structure, that is corrected in the same way."}, "notes": ["B3LYP began from r²SCAN's result, and ran on a coarser k-mesh. Its energy is corrected to the usual mesh by the change that r²SCAN shows between the two, which in a metal leaves it uncertain by 5 to 20 meV per atom."], "structure": {"cell": {"a": 3.184, "c": 13.888}, "sites": [["Ti", "4f", "1/3", "2/3", 0.5789], ["Sn", "2c", "1/3", "2/3", 0.25], ["C", "2a", 0, 0, 0]], "relaxed_in": "B3LYP", "starting_structure": "a calculated one from the Materials Project", "before_relaxation": {"space_group": "P6_3/mmc", "cell": {"a": 3.17, "c": 13.695}, "sites": [["Ti", "4f", "1/3", "2/3", 0.5813], ["Sn", "2c", "1/3", "2/3", 0.25], ["C", "2a", 0, 0, 0]]}}, "values": {"volume_Å3_per_atom": 15.24, "density_g_per_cm3": 6.17, "band_gap_eV": 0.0, "magnetic_order": "none"}, "notes_on_the_results": {"notes": ["Relaxed Ti₂SnC: space group P6_3/mmc, 8 atoms in the primitive cell, 15.24 Å³ per atom, 6.17 g/cm³", "Neighbours: Ti has 3 C at 2.14 Å, 9 Ti (3 at 2.86 and 6 at 3.18 Å) and 3 Sn at 3.00 Å. Sn has 6 Ti at 3.00 Å and 6 Sn at 3.18 Å [anticuboctahedron]. C has 6 Ti at 2.14 Å [CTi₆ octahedron, angles 84 to 96°].", "Formation energy: −0.693 eV per atom, from hcp Ti (space group P6_3/mmc), grey Sn (space group Fd-3m) and graphite (space group P6_3/mmc).", "Magnetism: no moments. No lower state with moments came from a search in r²SCAN, or from a start with high spins in B3LYP.", "r²SCAN had relaxed the crystal to 14.88 Å³ per atom.", "Band gap (B3LYP): none, so it is a metal."]}, "run_times": {"this_calculation": ["r²SCAN single point, 7 runs (8 atoms): from 4 s (363 k-points, light settings) to 10 s (1,024 k-points) on 4 vCPUs, summing to 47 s.", "r²SCAN relaxation, 2 runs (8 atoms): 25 s (1,024 k-points, 5 steps) and 38 s (432 k-points, 7 steps) on 4 vCPUs.", "B3LYP single point, 3 runs (8 atoms, 128 k-points): from 24 s to 3.8 min (spin-polarised) on 16 vCPUs, summing to 6.5 min.", "B3LYP relaxation (8 atoms, 128 k-points, 5 steps): 3.4 min on 16 vCPUs (Intel Xeon).", "Together these used 2.8 vCPU-hours."]}}